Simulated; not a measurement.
{"formula": "Mn2ScTaO6", "space_group": "P2_1/c", "property": "electric field gradients and quadrupole couplings", "method": {"name": "r²SCAN+U (U = 1.7 eV on Mn)", "program": "dft", "known_error": "In our tests on 74 crystals, none a known magnet or with a U, 83 quadrupole couplings lay typically 10% from the measured ones, but small ones can be far off, and in four salts with nearly degenerate d orbitals Fe's Mössbauer splittings were mostly 1.6 to 3 times too large."}, "notes": ["The gradients are for atoms at rest. Vzz is the tensor's principal value of largest size. A coupling is the size of eQVzz/h, for the isotope's tabulated quadrupole moment Q (Stone, IAEA, INDC(NDS)-0833, 2021). A site's number counts its element's sites in the structure's order.", "Spin–orbit coupling is left out, which can move the gradients at and beside Ta. In our tests it moved some heavy elements' by next to nothing, and Bi's in Bi₂Se₃ by over half.", "The gradients are those of the magnetic state, whose order, uneven filling of the orbitals or slight distortion can give a site a gradient or an asymmetry that the structure's symmetry forbids. Where it makes a site's atoms differ, the largest is given. An NQR line leaves out the hyperfine field of that order, which would split it.", "The remaining notes are on the crystal's structure and ground state.", "In our tests on oxides of divalent Mn or Ni, the gap in r²SCAN with a U was mostly too narrow, by up to 1.8 eV.", "r²SCAN+U can choose the wrong magnetic order, or give one to a crystal that really has none."], "caution": "Some of these results are doubtful; see the notes after them.", "values": {"sites": {"Mn": {"Vzz_1e21_V_per_m2": -3.91, "asymmetry": 0.13, "isotope": "55Mn", "quadrupole_coupling_size_MHz": 31.2, "highest_NQR_line_MHz": 9.32}, "Sc": {"Vzz_1e21_V_per_m2": 2.14, "asymmetry": 0.55, "Vzz_axis": "at 77° to its shortest bond (to O)", "isotope": "45Sc", "quadrupole_coupling_size_MHz": 11.4, "highest_NQR_line_MHz": 2.36}, "Ta": {"Vzz_1e21_V_per_m2": 11.5, "asymmetry": 0.43, "isotope": "181Ta", "quadrupole_coupling_size_MHz": 878, "highest_NQR_line_MHz": 185}, "O1": {"Vzz_1e21_V_per_m2": 1.82, "asymmetry": 0.82, "isotope": "17O", "quadrupole_coupling_size_MHz": 1.13, "highest_NQR_line_MHz": 0.306}, "O2": {"Vzz_1e21_V_per_m2": -0.83, "asymmetry": 0.55, "isotope": "17O", "quadrupole_coupling_size_MHz": 0.515, "highest_NQR_line_MHz": 0.147}, "O3": {"Vzz_1e21_V_per_m2": 0.78, "asymmetry": 0.62, "isotope": "17O", "quadrupole_coupling_size_MHz": 0.485, "highest_NQR_line_MHz": 0.137}}}, "structure": {"cell": {"a": 5.305, "b": 5.488, "c": 9.391, "beta": 124.33}, "sites": [["Mn", "4e", 0.2554, 0.0458, 0.7479], ["Sc", "2a", 0, 0, 0], ["Ta", "2d", 0.5, 0, 0.5], ["O", "4e", 0.1371, 0.0607, 0.2582], ["O", "4e", 0.2489, 0.6792, 0.0603], ["O", "4e", 0.3965, 0.1937, 0.069]], "relaxed_in": "r²SCAN+U (U = 1.7 eV on Mn)", "starting_structure": "a calculated one from the Alexandria database"}, "ground_state": {"method": "r²SCAN+U", "program": "dft", "energy_above_hull_meV_per_atom": 25, "magnetic_order": "antiferromagnetic"}, "notes_on_the_results": {"notes": ["Where the asymmetry is near 1, Vzz's sign and axis say little.", "The remaining notes are on the crystal's structure and ground state.", "Another structure of this formula, one from our own calculations in space group R3, lies 23 meV per atom below the crystal."]}, "run_times": {"this_property": ["r²SCAN+U single point with electric field gradients (20 atoms, 200 k-points, spin-polarised): 42 s on 16 vCPUs (AMD EPYC)."]}}